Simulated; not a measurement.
{"formula": "CsCr(AsO4)2", "space_group": "C2/m", "property": "effective masses", "method": {"name": "r²SCAN+U without spin–orbit coupling or phonons, as the bare bands' conductivity masses, averaged over each edge's carriers at 300 K", "program": "The DFT code and BoltzTraP2 26.3.1"}, "notes": ["A carrier's mass is the harmonic mean over directions.", "The distance to the next band is the least at one k-point, among the states within 0.1 eV of the edge.", "A density-of-states mass is that of one band with both spins which would hold as many carriers.", "The moments are held in their order, which a real crystal may have lost at 300 K. Another order, even of nearly the same energy, can halve or double a heavy mass.", "Values are capped at 50 mₑ. A heavier mass is only rough, and the interpolation's noise can make it far too light.", "These masses can depend strongly on the U, and with the same U two codes differed by a quarter in one of our tests. Real carriers in such a crystal may hop as small polarons, which are left out.", "Coordinates of k are in the reciprocal axes of the conventional cell.", "The remaining notes are on the crystal's structure and ground state.", "r²SCAN+U can choose the wrong magnetic order, or give one to a crystal that really has none."], "caution": "Some of these results are doubtful; see the notes after them.", "values": {"electron_mass_mₑ": 2.1, "electron_masses_by_direction_mₑ": {"along a": 1.0, "along b": 2.3, "normal to the ab plane": "over 50"}, "electron_density_of_states_mass_mₑ": 3.7, "effective_density_of_conduction_states_at_300_K_per_cm3": 1.8e+20, "conduction_bottom_at": "near k = (0, 0.2, 0)", "distance_to_the_next_conduction_band_of_its_spin_eV": 0.13, "distance_to_the_conduction_bottom_of_the_other_spin_eV": 1.46, "hole_mass_mₑ": 3.9, "hole_masses_by_direction_mₑ": {"along b": 1.5, "at 3° from a": 12, "at 3° from the normal to the ab plane": 39}, "hole_density_of_states_mass_mₑ": 4.8, "effective_density_of_valence_states_at_300_K_per_cm3": 2.6e+20, "valence_top_at": "zone-boundary point k = (1, 0, −0.5)", "distance_to_the_next_valence_band_of_its_spin_eV": 0.17, "distance_to_the_valence_top_of_the_other_spin_eV": 0.2}, "structure": {"cell": {"a": 8.196, "b": 5.301, "c": 8.863, "beta": 95.86}, "sites": [["Cs", "2a", 0, 0, 0], ["Cr", "2c", 0, 0, 0.5], ["As", "4i", 0.3738, 0, 0.6748], ["O", "4i", 0.2269, 0, 0.5224], ["O", "4i", 0.3192, 0, 0.8466], ["O", "8j", 0.0015, 0.2455, 0.3499]], "relaxed_in": "r²SCAN+U (U = 1 eV on Cr)", "starting_structure": "a calculated one from the Alexandria database"}, "ground_state": {"method": "r²SCAN+U", "program": "dft", "energy_above_hull_meV_per_atom": 118, "magnetic_order": "ferromagnetic", "kind_of_order_is_decided_in_this_method": false}, "notes_on_the_results": {"notes": ["Electrons, whose edge lies at a point near k = (0, 0.2, 0): 1.00 mₑ along a, 2.34 along b and 67 normal to the ab plane, with a harmonic mean of 2.08. Their density-of-states mass, that of one band with both spins which would hold as many carriers as all their valleys do, is 3.67 mₑ. At the edge's own wavevector, the next band of its spin lies 0.40 eV higher. Among the states within 0.1 eV of the edge, that vertical distance falls to about 0.13 eV. The other spin's edge lies about 1.46 eV higher.", "HSE06 puts the conduction bottom at Γ, so the electrons' masses may differ from these.", "The gap of these bands, 0.30 eV, is well under HSE06's, 1.13, but HSE06 can overstate the gaps of such compounds, so either may be the nearer.", "The real crystal may be a metal, without these band edges.", "The remaining notes are on the crystal's structure and ground state.", "The magnetic order is undecided, since the lowest states are too close to rank with confidence.", "In our tests on oxides of tetravalent or pentavalent Cr, so narrow a gap in r²SCAN with a U was typically a quarter of HSE06's. So it may be several times too narrow, though the only one that we could set against measurement was too wide."], "on_the_method": {"known_error": "We have no test on magnets or on bands as narrow as its holes', whose masses depend strongly on the functional and the U, and whose real carriers often hop as small polarons."}}, "run_times": {"this_property": ["r²SCAN+U single point with band energies, 6 runs (12 atoms, 240 k-points, spin-polarised): from 22 s (bands at 2 k-points) to 65 s (bands at 320 k-points) on 16 vCPUs (Intel Xeon), summing to 3.8 min.", "BoltzTraP2, band interpolation and Boltzmann transport (12 atoms, 9 bands, 606 irreducible k-points): 11 s on 4 vCPUs (AMD EPYC).", "Together these used 61 vCPU-minutes."]}}